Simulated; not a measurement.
{"material": "amorphous In₂₀Ge₁₀As₆Se₆₄", "nominal_atomic_percent": {"As": 6.0, "Ge": 10.0, "In": 20.0, "Se": 64.0}, "how_its_cells_were_made": "A learned potential (a NEP) cooled 6 melts of about 100 atoms (starting temperature 1200 K) at 0.7 to 2.1 K/ps, under 0.3 GPa, and another, PET-MAD, annealed them. VASP, in r²SCAN+rVV10 without spin, then relaxed each glass's atoms and volume at 0 K. The melts were cooled under a load, which was chosen to bring six trial glasses near their measured densities. So fast a quench leaves more disorder than a real glass has, and the composition may really crystallise or unmix.", "cells": 6, "density": {"method": "The volume that VASP's r²SCAN+rVV10 gave after the learned potential's quench.", "known_error": "It was about 4% under the measured density in 32 chalcogenide glasses and films.", "g_per_cm3": 4.94}, "thermal_conductivity": {"method": "Calculated by the harmonic theory of Allen and Feldman, in r²SCAN+rVV10 without spin, by our plane-wave PAW DFT code. That relaxed each cell's atoms again at its volume, to 0.003 eV/Å, and found its force constants by perturbation theory, at 300 eV and Γ. They were interpolated to 4×4×4 wavevectors, with the long-ranged forces of the Born charges. Those forces are left out in cell 6, where the filled and empty levels at that k-point, which may be a defect's, lie within 0.5 eV, and the levels there are smeared by 0.05 eV. A mode's diffusivity sums its couplings to the others by the heat flux, and we gave that sum's delta function a Gaussian's standard deviation of 0.4 to 0.42 meV, which is four spacings of the lower half of the modes. The modes have Bose–Einstein statistics, and the structure is frozen at every temperature. Anharmonicity, the long free paths of sound waves, any electrons' heat and a film's interfaces are left out.", "known_error": "It usually reads low, and it failed its check on changes. For about 35 chalcogenide glasses and films at room temperature, it gave a median of about 0.75 of the measured value, and 0.6 to 1.15 for eight in ten. Most bulk selenides read about 0.7, as did Ge₂Sb₂Te₅, the best-measured film, while one laboratory's films and two Te-rich glasses mostly read high. It followed the changes among bulk Ge–Ga–Se glasses, but among like tellurides it did worse than assuming none. Other temperatures are unchecked, and many such glasses soften or crystallise below 600 K.", "numerical_tests": "In tests on about ten chalcogenide cells, another k-point moved the value at 300 K by up to 4%, and the recommended 500 eV by about 1% at most. Leaving out the Born charges' forces lowered it by 2 to 6%. VASP's force constants, with our own sum, gave 7% more in one cell. Twice the atoms moved GeSe₂'s by −1 ± 3%.", "at_300_k_w_per_m_k": 0.173, "its_standard_error_over_the_cells": 0.005, "by_cell_at_300_k_w_per_m_k": {"1": 0.158, "2": 0.187, "3": 0.185, "4": 0.175, "5": 0.173, "6": 0.157}, "thermal_diffusivity_at_300_k_mm2_per_s": 0.125, "by_temperature_w_per_m_k": {"100 K": 0.154, "150 K": 0.165, "200 K": 0.169, "250 K": 0.171, "300 K": 0.173, "400 K": 0.174, "500 K": 0.175, "600 K": 0.175}}, "minimum_thermal_conductivity": {"method": "Cahill and Pohl's formula, for comparison, with the speeds of sound from Voigt's averages of VASP's r²SCAN+rVV10 elastic constants. For those a learned potential proposed how the ions follow a strain.", "known_error": "It reads high. For about 35 chalcogenides, the value at 300 K was a median 1.3 times the measured one, and 1.1 to 2.1 for eight in ten. Such cells' Young's moduli average about 14% under the measured ones, so the speeds are probably a little low.", "longitudinal_and_transverse_speeds_km_per_s": [2.57, 1.38], "at_300_k_w_per_m_k": 0.31, "at_high_temperature_w_per_m_k": 0.32}, "thermodynamics": {"method": "Our harmonic sums over the same r²SCAN+rVV10 modes of our DFT code, at constant volume.", "known_error": "They weren't checked against measurements. They leave out anharmonicity, expansion, the glass transition and the configurational entropy.", "heat_capacity_j_per_g_k": {"100 K": 0.208, "150 K": 0.246, "200 K": 0.264, "250 K": 0.274, "300 K": 0.279, "400 K": 0.285, "500 K": 0.288, "600 K": 0.289}, "vibrational_entropy_at_300_k_j_per_k_and_mole_of_atoms": 41.4, "zero_point_energy_mev_per_atom": 25.5}, "vibrations": {"method": "Our sums over the same harmonic r²SCAN+rVV10 modes and Allen–Feldman diffusivities of our DFT code, with the cells pooled. A participation ratio is 1 where all atoms share a mode's energy equally.", "known_error": "They weren't checked against measurements. In four cells of various glasses, VASP's wavenumbers agreed within about 5 cm⁻¹ (root mean square). So small a cell describes the lowest band poorly, and overstates a localised mode's participation ratio.", "columns": ["per cent of the modes", "their mean diffusivity in mm²/s", "per cent of the conductivity at 300 K", "their mean participation ratio at Γ", "per cent of the infrared intensity at Γ, by the Born charges of cells 1, 2, 3, 4 and 5"], "by_wavenumber_per_cm": {"0 to 20": [1.7, 0.569, 8.3, 0.33, 0.2], "20 to 40": [8.0, 0.311, 20.9, 0.45, 1.2], "40 to 60": [11.0, 0.223, 20.5, 0.45, 2.4], "60 to 80": [10.8, 0.179, 16.0, 0.47, 2.6], "80 to 100": [10.0, 0.14, 11.6, 0.43, 4.3], "100 to 120": [7.1, 0.1, 5.9, 0.36, 3.1], "120 to 140": [5.8, 0.073, 3.5, 0.29, 5.8], "140 to 160": [5.7, 0.049, 2.2, 0.2, 7.8], "160 to 180": [7.0, 0.051, 2.8, 0.2, 12.2], "180 to 200": [7.6, 0.051, 3.0, 0.23, 15.5], "200 to 220": [6.5, 0.045, 2.2, 0.18, 12.9], "220 to 240": [5.5, 0.035, 1.4, 0.14, 9.7], "240 to 260": [4.4, 0.019, 0.6, 0.09, 6.4], "260 to 280": [3.9, 0.014, 0.4, 0.07, 5.8], "280 to 300": [2.9, 0.02, 0.4, 0.07, 6.4], "300 to 320": [2.0, 0.01, 0.1, 0.05, 3.6], "320 to 340": [0.1, 0.002, 0.0, 0.03, 0.2]}}, "dielectric_response": {"method": "Perturbation theory in r²SCAN+rVV10 by our DFT code, on one shifted k-point, with the ions' part from the harmonic modes at Γ. One soft mode can dominate that part in a cell, so these are medians over cells 1, 2, 3, 4 and 5.", "known_error": "These weren't checked against measurements, and defect levels in a quenched cell's gap can inflate them. In 99 chalcogenide cells the electronic constant was a median 6% above that of a method in VASP, and the static one 9%. In cell 3, the program warned that the k-points may be too few for this response.", "electronic_dielectric_constant": 7.7, "static_dielectric_constant": 14.1, "mean_born_charges_e": {"As": 2.32, "Ge": 2.51, "In": 3.0, "Se": -1.55}}, "notes_on_the_results": {"remarks": ["1 of the 6 melts showed Bragg peaks at first, and ended amorphous only when cooled again, faster."]}, "run_times": ["r²SCAN+rVV10 relaxation, perturbation theory with a field and Allen–Feldman sums in our DFT code, 5 runs (100 atoms): 975 to 1,131 s each on 16 vCPUs (AMD EPYC).", "r²SCAN+rVV10 relaxation, perturbation theory and Allen–Feldman sums in our DFT code (100 atoms): 886 s on 16 vCPUs (AMD EPYC)."]}